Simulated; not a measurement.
{"formula": "Ti2MnPdPt2Al2", "space_group": "P-4m2", "property": "magnetic moments under pressure", "method": {"name": "r²SCAN, from cells of slightly less and more volume with the shape and atoms relaxed, at 0 K", "program": "dft", "known_error": "In our tests of r²SCAN on three strongly magnetic metals, the net moment's fall with pressure was within 12% of the measured one in two of them, but three times too small in YFe₂, and in 29 crystals whose d ln m/d ln V was 1 or more, another meta-GGA found no magnetic order in half, and typically differed by a factor of two in the rest."}, "notes": ["The values leave out spin–orbit coupling.", "The remaining notes are on the crystal's structure and ground state.", "r²SCAN can give a metal moments that are too large, or that the real one lacks, and can choose the wrong order."], "values": {"log_moment_slope_with_log_volume": 1.71, "hydrostatic_bulk_modulus_GPa": 159}, "structure": {"cell": {"a": 4.368, "c": 6.194}, "sites": [["Ti", "2g", 0, 0.5, 0.2455], ["Mn", "1a", 0, 0, 0], ["Pd", "1c", 0.5, 0.5, 0.5], ["Pt", "1b", 0.5, 0.5, 0], ["Pt", "1d", 0, 0, 0.5], ["Al", "2g", 0, 0.5, 0.748]], "relaxed_in": "r²SCAN", "starting_structure": "a calculated one from the Open Quantum Materials Database"}, "ground_state": {"method": "r²SCAN", "program": "dft", "energy_above_hull_meV_per_atom": 47, "magnetic_order": "antiferromagnetic"}, "notes_on_the_results": {"notes": ["With 2% less and more volume (steps of 0.02 in ln V), and the shape and atoms relaxed, in the same magnetic order, the pressure changes by +3.29 and −3.08 GPa, which is a bulk modulus of 159 GPa. Each 1% of volume changes a by 0.38% and c by 0.25%.", "The integral of the spin density's size, which is 0.51 μB per atom, changes by −3.75% when squeezed and by +3.09% when stretched, so d ln m/d ln V is 1.71."]}, "run_times": {"this_property": ["r²SCAN relaxation in a fixed cell, 7 runs (16 atoms, 360 k-points, spin-polarised): from 15 s (1 step) to 98 s (4 steps) on 16 vCPUs, summing to 5.1 min."]}}